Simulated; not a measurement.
{"formula": "SbP3Se9", "space_group": "Cc", "property": "effective masses", "method": {"name": "r²SCAN+rVV10 without spin–orbit coupling or phonons, as the bare bands' conductivity masses, averaged over each edge's carriers at 300 K", "program": "The DFT code and BoltzTraP2 26.3.1", "known_error": "In our tests against HSE06 with spin–orbit coupling, r²SCAN's mean masses were 8% off for the electrons of 12 semiconductors and 13% off for the holes of nine, which were mostly too light."}, "notes": ["A carrier's mass is the harmonic mean over directions.", "The distance to the next band is the least at one k-point, among the states within 0.1 eV of the edge.", "Spin–orbit coupling on its heavy atoms can change the masses markedly.", "Coordinates of k are in the reciprocal axes of the conventional cell.", "The remaining notes are on the crystal's structure and ground state.", "The gap in r²SCAN+rVV10 is typically 20 to 30% too narrow, by our tests."], "caution": "The crystal's structure or ground state is in some doubt; see the notes after the results.", "structure": {"cell": {"a": 18.983, "b": 8.988, "c": 11.901, "beta": 129.93}, "sites": [["Sb", "4a", 0, 0.1498, 0], ["P", "4a", 0.0833, 0.3994, 0.8006], ["P", "4a", 0.1617, 0.1481, 0.6993], ["P", "4a", 0.2743, 0.4131, 0.6509], ["Se", "4a", 0.021, 0.4669, 0.5846], ["Se", "4a", 0.1427, 0.3789, 0.4193], ["Se", "4a", 0.1785, 0.0992, 0.2347], ["Se", "4a", 0.1992, 0.229, 0.9154], ["Se", "4a", 0.293, 0.1742, 0.7303], ["Se", "4a", 0.2776, 0.4057, 0.268], ["Se", "4a", 0.3875, 0.4281, 0.6378], ["Se", "4a", 0.4665, 0.1794, 0.2868], ["Se", "4a", 0.5021, 0.3921, 0.8946]], "relaxed_in": "r²SCAN+rVV10", "starting_structure": "a calculated one from the Alexandria database"}, "values": {"electron_mass_mₑ": 1.3, "electron_masses_by_direction_mₑ": {"at 5° from a": 0.85, "along b": 1.3, "at 5° from the normal to the ab plane": 2.3}, "electron_density_of_states_mass_mₑ": 1.8, "effective_density_of_conduction_states_at_300_K_per_cm3": 6.1e+19, "conduction_bottom_at": "near k = (1.05, 0, −0.33)", "distance_to_the_next_conduction_band_eV": 0.0, "hole_mass_mₑ": 2.3, "hole_masses_by_direction_mₑ": {"at 10° from c": 1.7, "along b": 2.4, "at 10° from the normal to the bc plane": 3.2}, "hole_density_of_states_mass_mₑ": 5.7, "effective_density_of_valence_states_at_300_K_per_cm3": 3.4e+20, "valence_top_at": "near k = (0.72, 0.38, −0.23)", "distance_to_the_next_valence_band_eV": 0.0}, "ground_state": {"method": "r²SCAN+rVV10", "program": "dft", "energy_above_hull_meV_per_atom": 104, "magnetic_order": "none"}, "notes_on_the_results": {"notes": ["The remaining notes are on the crystal's structure and ground state.", "The crystal's relaxation moved far from the starting structure."]}, "run_times": {"this_property": ["r²SCAN+rVV10 single point with band energies, 7 runs (26 atoms, 16 k-points): from 25 s (bands at 2 k-points) to 6.8 min (bands at 255 k-points) on 16 vCPUs, summing to 20 min.", "BoltzTraP2, band interpolation and Boltzmann transport (26 atoms, 9 bands, 593 irreducible k-points): 14 s on 4 vCPUs (AMD EPYC).", "Together these used 5.4 vCPU-hours."]}}